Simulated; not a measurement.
{"formula": "Cu2CdGeTe3.6Se0.4", "space_group": "I-42m", "property": "random alloy", "of": {"alloy": "Cu2CdGe(Te1-xSex)4", "x": 0.1}, "method": {"name": "r²SCAN+rVV10 on a special quasirandom cell of 80 atoms, at 0 K and without the entropy of mixing; the gap is HSE06's without spin–orbit coupling, self-consistent on one k-point, plus what a dense mesh adds in the end members, and with degenerate band edges averaged", "program": "The DFT code, and icet 4.0 for the arrangement", "known_error": "In our tests on 80 compounds of Cu or Ag, HSE06 missed the measured gap by 0.35 eV on average, and was usually too narrow."}, "notes": ["The cell holds only 4 Se atoms, so it is a rough stand-in for a random alloy, above all for the bowing.", "The distances are means over each shared site's 4 nearest atoms.", "The formation energy is relative to fcc Cu, hcp Cd, diamond Ge, trigonal Se and trigonal Te.", "Coordinates of k are in the reciprocal axes of the conventional cell."], "caution": "Some of these results are doubtful; see the notes after them.", "structure": {"cell": {"a": 6.109, "c": 11.835}, "sites": [["Cu", "4d", 0, 0.5, 0.25], ["Cd", "2a", 0, 0, 0], ["Ge", "2b", 0, 0, 0.5], [{"Te": 0.9, "Se": 0.1}, "8i", 0.2356, 0.2356, 0.3624]], "relaxed_in": "r²SCAN+rVV10", "starting_structure": "one between the relaxed Cu2CdGeTe4 and Cu2CdGeSe4, both begun in the structure of Cu2CdGeTe4, which is a calculated one from the Materials Project"}, "values": {"band_gap_eV": 0.72, "band_gap_with_spin_orbit_eV": 0.53, "gap_type": null, "valence_top_at": "Γ", "conduction_bottom_at": "Γ", "gaps_to_the_conduction_edge_at_other_points_eV": {"zone-boundary point k = (0.5, 0.5, 0)": 0.72}, "bowing_at_this_x_eV": 0.38, "bowing_with_spin_orbit_eV": 0.67, "end_members_gaps_in_this_structure_eV": {"Cu2CdGeTe4": 0.68, "Cu2CdGeSe4": 0.88}, "mixing_energy_meV_per_atom": 5.0, "interaction_parameter_eV_per_shared_site": 0.111, "formation_energy_eV_per_atom": -0.215, "density_g_per_cm3": 6.04, "volume_Å3_per_atom": 27.6, "volume_above_vegards_law_percent": 0.0, "mean_nearest_neighbour_distances_Å": {"Cu–Te": 2.56, "Cu–Se": 2.42, "Cd–Te": 2.82, "Cd–Se": 2.68, "Ge–Te": 2.62, "Ge–Se": 2.45}}, "ground_state": {"method": "r²SCAN+rVV10", "program": "dft", "energy_above_hull_meV_per_atom": 19}, "notes_on_the_results": {"notes": ["The direct and indirect gaps are too close to tell which is the smaller.", "The gap with spin–orbit coupling is HSE06's, less the 0.19 eV that the coupling takes from r²SCAN+rVV10's gap in this cell.", "The bowing is of the gap at Γ, which is 0.74 eV in Cu2CdGeTe4 and 0.88 in Cu2CdGeSe4.", "Among measured and predicted phases the hull is of Cu3GeTe4 (I-42m), CdTe (F-43m), CdSe (P6_3mc) and GeTe (R-3m), and lies 14 meV per atom below the end members in this structure, from which the mixing energy is taken.", "The structure is the supercell's average, in Cu2CdGeTe4's symmetry, and the atoms lie up to 0.24 Å from its sites. A learned potential took the relaxation's first steps, and DFT finished it."]}, "run_times": {"this_property": ["r²SCAN+rVV10 single point, 6 runs (8 atoms): from 6 s (36 k-points, spin-polarised) to 19 s (200 k-points) on 4 vCPUs, summing to 72 s.", "r²SCAN+rVV10 relaxation (8 atoms, 75 k-points, 5 steps): 19 s on 4 vCPUs (Intel Xeon).", "r²SCAN+rVV10 single point with band energies, 4 runs (8 atoms, 5×5×5 k-mesh): from 13 s (bands at 7 k-points) to 24 s (bands at 70 k-points) on 4 vCPUs, summing to 72 s.", "r²SCAN+rVV10+SOC single point with band energies (8 atoms, 75 k-points, bands at 9 k-points): 59 s on 4 vCPUs (Intel Xeon Platinum 8488C).", "r²SCAN+rVV10+SOC single point with density of states (8 atoms, 75 k-points, 600-point k-mesh for the density of states): 3.8 min on 4 vCPUs (Intel Xeon 6975P-C).", "The learned potential PET-MAD, first guess at the structure, which DFT may not use (8 atoms): 10 s on 4 vCPUs (AMD EPYC).", "r²SCAN+rVV10 single point, 7 runs (8 atoms): from 17 s (75 k-points, spin-polarised, light settings) to 43 s (200 k-points) on 4 vCPUs (Intel Xeon), summing to 3.1 min.", "r²SCAN+rVV10 relaxation (8 atoms, 5×5×5 k-mesh, 5 steps): 44 s on 4 vCPUs (Intel Xeon).", "r²SCAN+rVV10 relaxation (80 atoms, 2×2×2 k-mesh, 5 steps): 4.5 min on 16 vCPUs (AMD EPYC).", "r²SCAN+rVV10 single point with band energies, 5 runs (8 atoms): from 8 s (10 k-points, bands at 2 k-points) to 38 s (147 k-points, bands at 70 k-points) on 4 vCPUs (Intel Xeon), summing to 92 s.", "r²SCAN+rVV10 single point with band energies (80 atoms, 1 k-point, bands at 2 k-points): 45 s on 16 vCPUs (Intel Xeon).", "The learned potential PET-MAD, relaxations of the shaken end members, with the choice of their supercell (80 atoms): 49 s on 4 vCPUs (AMD EPYC).", "HSE06 single point with band energies, 4 runs (8 atoms, bands at 2 k-points): from 12 s (10 k-points) to 33 s (75 k-points) on 16 vCPUs, summing to 74 s.", "icet and the learned potential PET-MAD, search for a special quasirandom structure, and its relaxation to start DFT from (80 atoms): 44 s on 4 vCPUs (AMD EPYC).", "r²SCAN+rVV10+SOC single point with band energies, 2 runs (8 atoms, 10 k-points, bands at 2 k-points): 20 to 25 s each on 4 vCPUs (Intel Xeon).", "r²SCAN+rVV10+SOC single point with band energies (80 atoms, 1 k-point, bands at 1 k-point): 97 s on 16 vCPUs (Intel Xeon).", "HSE06 single point with unfolded bands (80 atoms, 1 k-point, bands at 2 k-points): 32 min on 32 vCPUs (Intel Xeon).", "Together these used 20 vCPU-hours.", "Of these, the runs added for a random alloy's supercell (methods run: r²SCAN+rVV10, a learned potential, HSE06, r²SCAN+rVV10+SOC) used 20 vCPU-hours.", "A calculation may also rest on runs that weren't added for it.", "Its runs, timed or not, include those on its pure end members."]}}